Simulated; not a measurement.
{"formula": "CsNO2", "space_group": "P3_121", "property": "band gap", "method": {"name": "HSE06, without phonons or spin–orbit coupling, but for the values that name the coupling", "program": "dft"}, "notes": ["The nitrite ion also absorbs light near 3.5 eV, by an excitation within the ion, which a band gap leaves out (in water at 354 nm: Holliman et al., 2017, Sci. Rep. 7, 11105).", "HSE06's band edges were sought on its k-mesh, at points where the ground state's bands lie at or near their edges, and where its own levels pointed to a narrower gap. So a place that symmetry doesn't fix is usually taken from those bands, and is only rough.", "Coordinates of k are in the reciprocal axes of the conventional cell."], "values": {"band_gap_eV": 4.29, "gap_type": "indirect", "valence_top_at": "A", "conduction_bottom_at": "L", "least_direct_gap_eV": 4.46, "least_direct_gap_at": "near k = (0.31, 0.01, 0.33)", "band_gap_with_spin_orbit_eV": 4.29}, "structure": {"cell": {"a": 5.934, "c": 7.889}, "sites": [["Cs", "3a", 0.303, 0, "1/3"], ["N", "3b", 0.3166, 0, "5/6"], ["O", "6c", 0.1087, 0.4847, 0.0524]], "relaxed_in": "r²SCAN", "starting_structure": "a calculated one from the Materials Project"}, "ground_state": {"method": "r²SCAN", "program": "dft", "energy_above_hull_meV_per_atom": 0, "band_gap_eV": 2.79, "magnetic_order": "none"}, "notes_on_the_results": {"notes": ["Spin–orbit coupling doesn't change the gap in r²SCAN on this structure, and so is taken not to change HSE06's."], "on_the_method": {"known_error": "In our tests on crystals other than halides to which it gave 4 to 6 eV, HSE06 missed 14 measured band gaps by 0.4 eV on average, nearly always too narrow, and 28 edges of absorption by as much, either way."}}, "run_times": {"this_property": ["HSE06 single point with band energies (12 atoms, 36 k-points, bands at 4 k-points): 21 s on 16 vCPUs (AMD EPYC).", "r²SCAN+SOC single point with band energies (12 atoms, 36 k-points, with a search for the band edges over many further k-points): 27 s on 16 vCPUs (AMD EPYC).", "Together these used 13 vCPU-minutes.", "Of these, the runs added for a study of the band edges with spin–orbit coupling (methods run: r²SCAN+SOC) used 7.2 vCPU-minutes.", "A calculation may also rest on runs that weren't added for it."]}}